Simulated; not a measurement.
{"formula": "Hf3TiC2Sb2", "space_group": "P3m1", "property": "Mössbauer parameters", "of": {"nucleus": "121Sb"}, "method": {"name": "r²SCAN", "program": "dft", "known_error": "In our tests its isomer shifts missed 16 measured ones by 0.5 mm/s on average, and its quadrupole couplings missed 83 measured ones of various elements, three of them Sb's, by 10% in the median."}, "notes": ["The parameters are for atoms at rest. Velocities are for the γ ray of 37.13 keV. The coupling is eQVzz, for the ground level's tabulated quadrupole moment Q of −543 mb (Stone, IAEA, INDC(NDS)-0833, 2021). A site's number counts its element's sites in the structure's order.", "The isomer shift is against InSb, from the density at the nucleus by a straight line that is fitted to the measured shifts of 16 sites. In our tests that line put InSb itself at +0.47 mm/s, and not at zero. How well it ranks similar crystals hasn't been tested.", "Spin–orbit coupling is left out, which can move the gradients at and beside Hf and Sb. In our tests it moved some heavy elements' by next to nothing, and Bi's in Bi₂Se₃ by over half."], "structure": {"cell": {"a": 3.379, "c": 13.543}, "sites": [["Hf", "1a", 0, 0, 0], ["Hf", "1a", 0, 0, 0.3339], ["Hf", "1b", "1/3", "2/3", 0.5118], ["Ti", "1b", "1/3", "2/3", 0.8334], ["C", "1c", "2/3", "1/3", 0.4228], ["C", "1c", "2/3", "1/3", 0.9124], ["Sb", "1a", 0, 0, 0.6789], ["Sb", "1b", "1/3", "2/3", 0.1672]], "relaxed_in": "r²SCAN", "starting_structure": "a calculated one from the Open Quantum Materials Database"}, "values": {"sites": {"Sb1": {"isomer_shift_mm_per_s": 0.34, "quadrupole_coupling_mm_per_s": 8.48, "Vzz_1e21_V_per_m2": -19.3, "asymmetry": 0, "Vzz_axis": "along c"}, "Sb2": {"isomer_shift_mm_per_s": 0.42, "quadrupole_coupling_mm_per_s": 7.82, "Vzz_1e21_V_per_m2": -17.8, "asymmetry": 0, "Vzz_axis": "along c"}}, "mean_isomer_shift_mm_per_s": 0.38}, "ground_state": {"method": "r²SCAN", "program": "dft", "energy_above_hull_meV_per_atom": 36, "magnetic_order": "none"}, "notes_on_the_results": {"notes": ["By Löwdin's projections, Sb1's valence shell holds 1.59 s and 3.61 p electrons, of which the p orbital along the axis of Vzz holds 1.34 electrons, and the two across it 1.13 each on average; Sb2's valence shell holds 1.55 s and 3.55 p electrons, of which the p orbital along the axis of Vzz holds 1.32 electrons, and the two across it 1.12 each on average. These counts move charge from anions to cations, so they compare only between sites with like neighbours, and to about 0.03 electron. In our tests such counts followed large changes of a gradient, but not always those of about 10%. In a few test crystals an s electron was worth about −19 mm/s of shift, and a p electron +1."]}, "run_times": {"this_property": ["r²SCAN single point with electric field gradients, 2 runs (8 atoms): 22 s (1,805 k-points) and 31 s (3,042 k-points) on 16 vCPUs (AMD EPYC).", "r²SCAN single point (8 atoms, 900 k-points): 58 s on 4 vCPUs (AMD EPYC).", "Together these used 18 vCPU-minutes."]}}